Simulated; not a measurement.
{"formula": "KGePo3", "space_group": "P-1", "property": "electric field gradients and quadrupole couplings", "method": {"name": "r²SCAN+rVV10", "program": "dft", "known_error": "In our tests on 74 crystals, 83 quadrupole couplings of various elements lay typically 10% from the measured ones, and within 25% four times in five, though small ones can be far off."}, "notes": ["The gradients are for atoms at rest. Vzz is the tensor's principal value of largest size. A coupling is the size of eQVzz/h, for the isotope's tabulated quadrupole moment Q (Stone, IAEA, INDC(NDS)-0833, 2021). A site's number counts its element's sites in the structure's order.", "Spin–orbit coupling is left out, which can move the gradients at and beside Po. In our tests it moved some heavy elements' by next to nothing, and Bi's in Bi₂Se₃ by over half.", "We haven't compared a gradient at Po1, Po2 and Po3 with measurement, so the known error doesn't cover it.", "The remaining notes are on the crystal's structure and ground state.", "Nearly all the compounds of Po from which the hull is built are copies of like elements' compounds, so a missing competing phase is likelier than usual.", "The ground state's two gaps alone don't show whether spin–orbit coupling has inverted the bands.", "Without spin–orbit coupling, the gap in r²SCAN+rVV10 of a compound of Pb, Bi or Po can be far wider than the real one, as it is in PbTe and Bi₂Te₃."], "structure": {"cell": {"a": 7.487, "b": 7.749, "c": 8.201, "alpha": 107.33, "beta": 114.66, "gamma": 103.54}, "sites": [["K", "2i", 0.227, 0.2283, 0.3042], ["Ge", "2i", 0.143, 0.4357, 0.8776], ["Po", "2i", 0.2367, 0.6335, 0.6801], ["Po", "2i", 0.2748, 0.1424, 0.8557], ["Po", "2i", 0.2887, 0.7266, 0.249]], "relaxed_in": "r²SCAN+rVV10", "starting_structure": "a guess, made by putting other elements into another crystal's structure, with its cell estimated from like compounds, by learned potentials and a fit to DFT's volumes"}, "values": {"sites": {"K": {"Vzz_1e21_V_per_m2": 0.87, "asymmetry": 0.5, "Vzz_axis": "at 84° to its shortest bond (to Po)", "isotope": "39K", "quadrupole_coupling_size_MHz": 1.27, "highest_NQR_line_MHz": 0.661}, "Ge": {"Vzz_1e21_V_per_m2": -5.27, "asymmetry": 0.59, "isotope": "73Ge", "quadrupole_coupling_size_MHz": 25.0, "highest_NQR_line_MHz": 4.04}, "Po1": {"Vzz_1e21_V_per_m2": -132, "asymmetry": 0.34}, "Po2": {"Vzz_1e21_V_per_m2": 126, "asymmetry": 0.27}, "Po3": {"Vzz_1e21_V_per_m2": -121, "asymmetry": 0.36}}}, "ground_state": {"method": "r²SCAN+rVV10", "program": "dft", "energy_above_hull_meV_per_atom": 57, "magnetic_order": "none"}, "run_times": {"this_property": ["r²SCAN+rVV10 single point with electric field gradients (10 atoms, 5×5×5 k-mesh): 41 s on 16 vCPUs (Intel Xeon)."]}}